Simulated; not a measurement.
{"property": "capture of carriers at a defect's level", "host": "wurtzite AlN", "formula": "AlN", "space_group": "P6_3mc", "defect": "C on a site of N next to Ca on a site of Al", "symbol": "C_N–Ca_Al", "level": "(0/-1)", "series": ["Capture at the levels of C_N–Ca_Al in wurtzite AlN", "Capture at the (0/-1) level of C_N in wurtzite AlN, alone and with a neighbouring defect", "Capture at the (0/-1) level of Ca_Al in wurtzite AlN, alone and with a neighbouring defect"], "method": "Every value is calculated by DFT, and not measured, in our plane-wave PAW DFT code. Each is under its method's name: the screened hybrid HSE06; DD-r²SCAN, which is r²SCAN with a share of 1/ε∞ = 0.236 of unscreened exact exchange; the middle-range hybrid HISS; or plain r²SCAN, whose gap is too narrow. The cell has 160 sites, on r²SCAN's lattice, with one mean-value k-point and smooth cutoffs centred on 480 eV (HSE06 and HISS) and 510 eV (DD-r²SCAN and r²SCAN). Each charge's start came from a search of many sites, shapes and spins in r²SCAN and HSE06, on an earlier build. HSE06 relaxed those starts. To find two states that a downhill path joins, one charge's structure is then given the other charge and relaxed. Each method relaxed both states at those spins, and followed each along the line through the minima, with closed shells kept unpolarised. Lower electronic states were searched for at both minima's structures, and not at the other points. The points take a looser SCF tolerance than the default, which moved a test's energy by under 0.2 meV. Where the carrier leaves its orbital on the defect, the difference of the two curves is extended as a straight line. Levels have Kumagai and Oba's correction (Phys. Rev. B 89, 195205), and count from that method's own band edges. The ions beyond the cell are added, as a second vibration that a point charge displaces, to the relaxation energies, Huang–Rhys factors, light, barriers and cross-sections. Cross-sections follow Alkauskas, Yan and Van de Walle (Phys. Rev. B 90, 075202), on each method's anharmonic curves. All take HSE06's electron–phonon coupling with the bands within 26 meV of the edge, uncorrected for the cell's charge, and a point charge's Sommerfeld factor at HSE06's harmonic mean mass. That analysis is by our own code. There is no spin–orbit coupling, dispersion term, vibrational entropy or narrowing of the gap by vibrations.", "lab_check": {"result": "This kind missed most of the marks that were set before it was compared with measurements. Only its levels passed. The figures are HSE06's, mostly for Si, Ge and GaN, and no gate oxide or silicon nitride was checked.", "levels": "Passed in HSE06 and DD-r²SCAN, and missed in the other two. 55 of 57 were found, and missed by 0.13 eV on average (10% of the gap), and by up to 0.67. DD-r²SCAN's missed by 0.13, HISS's by 0.18 and r²SCAN's by 0.28. Differences within a host missed by 0.14 eV, which is 90% of their mean size, though those over 0.2 eV had the right sign in 93% of pairs. The only three in oxides (Ga₂O₃ and ZnO) were all about 0.4 eV too shallow (34 to 71% of their depth). HSE06's gaps of GaN and AlN are 8% too narrow, and the other hybrids' 5 to 16% too wide. Oxides' gaps may be further off.", "relaxation_energies": "Missed. 20 were too large by 0.17 eV on average (53% of the measured mean), as an offset and not a factor, and the other hybrids' were larger still. In GaN about 0.07 eV of that comes from how the measured ones are defined. Changes within a host were good to 28%, and those over 0.1 eV had the right sign in 96% of pairs. Ten phonon energies were 37% too low, largely as they leave out the ions beyond the cell.", "light": "Missed. All 16 energies were too low, by 0.45 eV on average (17%; DD-r²SCAN's missed by 12% and HISS's by 11%) and by up to 1.3 in ZnO, though changes over 0.2 eV within a host all had the right sign. Ten widths in GaN were within 11% on average, but their order was unreliable.", "cross_sections": "Missed badly. 30 of 44 got a value. The 16 that release under three times their relaxation energy were off by a median factor of 10, and by up to 10⁵. The other 14 were off by a median factor of about 6,000, and by up to 10¹⁰ or more, nearly all too low, as were all 7 at attractive centres.", "barriers": "Missed. The cross-sections' own had a value for only 11, which missed by 0.02 eV on average, or as much as their size. Of the 16 classical barriers on the curves, 8 were under 0.1 eV, and the rest were 0.12 to 2.3 eV. So a high barrier or a small cross-section here doesn't show that the real capture is slow."}, "known_error": "A random sample, of 69 levels of 25 defects, was repeated in HSE06 in a cell about twice as large, at one k-point. In gaps over 2 eV the levels moved by 0.3% of the gap on average, the relaxation energies by 1.5% of their mean and the barriers by 5% of theirs. In narrower gaps those were 1.3%, 7% and 27%, the last mostly in a few cases. Cross-sections typically moved under twofold, but at worst by over 10⁵ (in Ge). By the later, fuller set of those repeats, about one in nine distances between the minima, and one in seven Huang–Rhys factors, moved by 10% or more. Searching 26 crossings in all coordinates changed their barriers by about 20% of their mean, and lowered 5 by over 0.1 eV. In a small cell, VASP's HSE06 repeated 172 sums of the two relaxation energies to 0.3% of their mean in the wider gaps, and to 0.5% in the narrower. In one more it ended in another electronic state, and was 55% higher. A barrier that rests on an extended curve is rough. Searching 61 defects again, with three times the random moves, found a lower state at 7 of their 183 stable charges (4%).", "definitions": "Q is the mass-weighted distance along the straight line from the higher charge's minimum (x = 0) to the lower's (x = 1). A charge's relaxation energy is its energy at the other's structure above its own minimum. Its phonon energy is from the cell's curvature along Q about that minimum, and its Huang–Rhys factor counts the phonons in its relaxation. A barrier on the curves is the least classical energy at which the two states meet, with the carrier at its band's edge. Tunnelling or a crossing off the line can make a real activation energy far lower, and a repulsive centre's field adds to it. Marcus's is (released − λ)²/4λ, for the mean relaxation energy λ, where the two are within twofold. A capture is inverted if it releases more than the final charge's relaxation energy. Light's energies are vertical ones, between the level and that band's edge. They're given where they lie in the gap and both charges keep the carrier on the defect, and don't show that it glows. A width is at half height, for a Gaussian. It takes one vibration along the line for all those in the cell, and so is narrower than they would give wherever soft and stiff ones both take part. A cross-section is for direct capture by many phonons alone, into one final structure, and is the coefficient over √(3kT/m), with the density-of-states mass. It leaves out capture through excited or hydrogen-like states, other vibrations, Auger capture and light, so a real one can be far larger. The carrier is taken to be in its band, though many oxides trap holes by themselves. A host's atom between the sites, with an empty site beside it, has sometimes just swung aside by about 1 Å, with its bonds whole. A small v is a vacancy.", "notes_with_values_in_HSE06_unless_they_name_another_method": ["Some of these results are doubtful; see the notes after them."], "band_gap_eV": {"HSE06": 5.59, "DD-r²SCAN": 6.65, "HISS": 6.62, "r²SCAN": 4.91}, "level_above_valence_band_eV": {"HSE06": 1.35, "DD-r²SCAN": 1.66, "HISS": 1.65, "r²SCAN": 0.85}, "distance_between_the_minima_u½Å": {"HSE06": 1.22, "DD-r²SCAN": 1.2, "HISS": 1.19, "r²SCAN": 1.18}, "longest_move_of_an_atom_Å": {"HSE06": 0.12, "DD-r²SCAN": 0.11, "HISS": 0.1, "r²SCAN": 0.12}, "part_of_each_relaxation_energy_from_ions_beyond_the_cell_eV": 0.2, "states": [{"charge": 0, "net_spin_μB": 0, "structure_in_HSE06": "One C lies 0.47 Å from a 4-fold site of N, with 3 Al at 1.97 Å and 1 Ca at 2.26 Å. One Ca lies on a 4-fold site of Al, with 3 N at 2.18 to 2.19 Å and 1 C at 2.26 Å. Those two atoms are 2.26 Å apart.", "relaxation_energy_eV": {"HSE06": 0.64, "DD-r²SCAN": 0.68, "HISS": 0.72, "r²SCAN": 0.54}, "phonon_energy_meV": {"HSE06": 50, "DD-r²SCAN": 53, "HISS": 56, "r²SCAN": 47}, "Huang_Rhys_factor": {"HSE06": 10.0, "DD-r²SCAN": 11.0, "HISS": 11.0, "r²SCAN": 9.1}}, {"charge": -1, "net_spin_μB": 1, "structure_in_HSE06": "One C lies 0.35 Å from a 4-fold site of N, with 3 Al at 1.92 Å and 1 Ca at 2.25 Å. One Ca lies on a 4-fold site of Al, with 3 N at 2.19 to 2.20 Å and 1 C at 2.25 Å. Those two atoms are 2.25 Å apart.", "relaxation_energy_eV": {"HSE06": 0.68, "DD-r²SCAN": 0.71, "HISS": 0.75, "r²SCAN": 0.6}, "phonon_energy_meV": {"HSE06": 52, "DD-r²SCAN": 54, "HISS": 57, "r²SCAN": 49}, "Huang_Rhys_factor": {"HSE06": 11.0, "DD-r²SCAN": 11.0, "HISS": 11.0, "r²SCAN": 9.9}}], "electron_capture": {"reaction": "C_N–Ca_Al(0) + e⁻ → C_N–Ca_Al(-1)", "centre": "neutral", "energy_released_eV": {"HSE06": 4.25, "DD-r²SCAN": 4.98, "HISS": 4.97, "r²SCAN": 4.05}, "barrier_on_the_curves_eV": {"HSE06": "over 2.5", "DD-r²SCAN": "over 2.5", "HISS": "over 2.5", "r²SCAN": "over 2.5"}, "Marcus's_barrier_eV": {"HSE06": "over 2.5", "DD-r²SCAN": "over 2.5", "HISS": "over 2.5", "r²SCAN": "over 2.5"}, "emitted_light_eV": {"HSE06": 3.57, "DD-r²SCAN": 4.28, "HISS": 4.22, "r²SCAN": 3.45}, "its_width_at_0_K_eV": {"HSE06": 0.51, "DD-r²SCAN": 0.53, "HISS": 0.55, "r²SCAN": 0.49}, "absorbed_light_that_frees_the_carrier_eV": {"HSE06": 4.88, "DD-r²SCAN": 5.66, "HISS": 5.69, "r²SCAN": 4.59}, "doubts_on_the_cross_section": "In HSE06 the capture releases over three times its relaxation energy, where one vibration gives far too little, and other routes usually take over.", "direct_multiphonon_cross_section_at_300_K_cm²": {"HSE06": "under 1e-24", "DD-r²SCAN": "under 1e-24", "HISS": "under 1e-24", "r²SCAN": "under 1e-24"}, "in_HSE06": {"coupling_eV_per_u½Å": 0.011, "coupling_taken_at": "C_N–Ca_Al(-1)", "Sommerfeld_factor_at_300_K": 1.0}}, "hole_capture": {"reaction": "C_N–Ca_Al(-1) + h⁺ → C_N–Ca_Al(0)", "centre": "attractive", "energy_released_eV": {"HSE06": 1.35, "DD-r²SCAN": 1.66, "HISS": 1.65, "r²SCAN": 0.85}, "barrier_on_the_curves_eV": {"r²SCAN": 0.05}, "Marcus's_barrier_eV": {"HSE06": 0.18, "DD-r²SCAN": 0.34, "HISS": 0.28, "r²SCAN": 0.03}, "emitted_light_eV": {"HSE06": 0.71, "DD-r²SCAN": 0.99, "HISS": 0.93, "r²SCAN": 0.31}, "its_width_at_0_K_eV": {"HSE06": 0.49, "DD-r²SCAN": 0.5, "HISS": 0.53}, "absorbed_light_that_frees_the_carrier_eV": {"HSE06": 2.03, "DD-r²SCAN": 2.37, "HISS": 2.4, "r²SCAN": 1.46}, "doubts_on_the_cross_section": "An attractive centre often captures much faster through its hydrogen-like states. A value over 2.7e-14 cm² passes what s-wave scattering allows at 300 K, so it only shows that the capture is very fast.", "direct_multiphonon_cross_section_at_300_K_cm²": {"HSE06": 2.4e-15, "DD-r²SCAN": 1.5e-16, "HISS": 4.4e-16, "r²SCAN": 4e-14}, "its_range_among_the_hybrids_in_decades": 1.2, "in_HSE06": {"coupling_eV_per_u½Å": 0.036, "coupling_taken_at": "C_N–Ca_Al(0)", "Sommerfeld_factor_at_300_K": 16.0, "coefficient_at_300_K_cm³_per_s": 2.2e-08, "cross_section_cm²": {"150 K": 3.4e-15, "450 K": 2.5e-15}, "its_activation_energy_near_300_K_eV": 0.0}}, "agreement_between_methods": {"the_level_lies": {"in the gap's lower half": "HSE06, DD-r²SCAN, HISS and r²SCAN"}, "the_lower_barrier_on_the_curves_is": {"the hole's": "HSE06, DD-r²SCAN, HISS and r²SCAN"}, "the_electron's_capture_is": {"inverted": "HSE06, DD-r²SCAN, HISS and r²SCAN"}, "the_hole's_capture_is": {"inverted": "HSE06, DD-r²SCAN, HISS and r²SCAN"}, "range_of_λ_among_the_hybrids_as_percent_of_its_mean": 11}, "atoms_in_HSE06": {"orbital_that_takes_the_carrier": "By Löwdin's projections at x = 0.5 and one k-point, which can make like atoms differ, it has 65% on C1 (mostly p), 6% on N5 (mostly p), 6% on N4 (mostly p) and 6% on N6 (mostly p), and 3% on the half of the atoms that is furthest from the defect.", "bonds_and_near_distances_that_change_most_Å_from_0_to_-1": ["N7–Ca1 3.132 → 3.019", "Al4–N8 1.879 → 1.933", "Al2–C1 1.968 → 1.917", "Al3–C1 1.970 → 1.919", "Al1–C1 1.968 → 1.917", "Al5–N4 1.900 → 1.870"], "columns": "atom | place at x = 0, in Å from the defect's middle | move to x = 1, in Å | moments at x = 0 and 1, in μB | Bader charges likewise", "nearest_atoms": ["C1 | 0.00 0.00 1.13 | 0.00 0.00 -0.12 | 0.00 0.56 | -1.87 -2.35", "Ca1 | 0.00 0.00 -1.13 | 0.00 0.00 -0.10 | 0.00 0.11 | 1.42 1.41", "Al1 | 1.70 0.98 1.31 | -0.06 -0.03 -0.01 | 0.00 0.04 | 2.46 2.45", "Al2 | -1.70 0.99 1.31 | 0.06 -0.03 -0.01 | 0.00 0.04 | 2.46 2.45", "Al3 | 0.00 -1.96 1.31 | 0.00 0.07 -0.01 | 0.00 0.04 | 2.46 2.45", "N1 | -1.77 1.03 -1.89 | -0.03 0.02 -0.02 | 0.00 0.00 | -2.38 -2.40", "N2 | 1.77 1.03 -1.89 | 0.03 0.02 -0.02 | 0.00 0.00 | -2.38 -2.40", "N3 | 0.00 -2.05 -1.89 | 0.00 -0.04 -0.02 | 0.00 0.00 | -2.38 -2.40", "Al4 | 0.00 0.00 3.77 | 0.00 0.00 -0.09 | 0.00 0.03 | 2.48 2.48", "N4 | 1.56 0.91 3.19 | 0.03 0.02 0.01 | 0.00 0.04 | -2.41 -2.47", "N5 | 0.00 -1.80 3.19 | 0.00 -0.04 0.01 | 0.00 0.04 | -2.41 -2.47", "N6 | -1.56 0.91 3.19 | -0.03 0.02 0.01 | 0.00 0.04 | -2.41 -2.47", "N7 | 0.00 0.00 -4.26 | 0.00 0.00 0.01 | 0.00 0.00 | -2.48 -2.48", "Al5 | 1.55 2.72 3.76 | 0.01 -0.01 0.00 | 0.00 0.00 | 2.48 2.48", "N8 | 0.00 0.00 5.65 | 0.00 0.00 -0.04 | 0.00 0.00 | -2.48 -2.48"]}, "curves_in_HSE06": {"columns": "x | Q in u½Å | the cell's energy in eV above its own minimum, of C_N–Ca_Al(0) | of C_N–Ca_Al(-1). Brackets mark a point that the curve leaves out, as one charge's electrons are changing their state there or before it, and a dash one that wasn't obtained.", "points": ["-2.39 | -2.91 | 2.598 | 5.295", "-1.75 | -2.13 | 1.399 | 3.533", "-1.15 | -1.40 | 0.601 | 2.175", "-0.56 | -0.68 | 0.142 | 1.154", "0.00 | 0.00 | 0.000 | 0.477", "0.25 | 0.30 | 0.028 | 0.269", "0.50 | 0.61 | 0.111 | 0.120", "0.75 | 0.91 | 0.249 | 0.030", "1.00 | 1.22 | 0.439 | 0.000", "1.54 | 1.88 | 1.017 | 0.141", "2.12 | 2.58 | 1.844 | 0.600", "2.70 | 3.29 | (2.850) | 1.399", "3.33 | 4.05 | (4.047) | 2.595"]}, "host_crystal": {"primitive_cell_Å": ["3.1071 0.0000 0.0000", "-1.5536 2.6908 0.0000", "0.0000 0.0000 4.9789"], "supercell_matrix": [[-4, 0, 0], [1, -2, 2], [2, 5, 0]], "nearest_image_Å": 12.4, "means_over_directions_in_r²SCAN": {"optical_permittivity": 4.24, "static_permittivity": 8.23, "mean_longitudinal_optical_phonon_meV": 113}, "masses_of_one_band_and_valley_in_HSE06": {"electron": {"density_of_states": 0.3, "harmonic_mean": 0.3}, "hole": {"density_of_states": 1.6, "harmonic_mean": 0.64}}}, "notes_on_the_results": {"notes_with_values_in_HSE06_unless_they_name_another_method": ["At its own structure C_N–Ca_Al(0) has a lower electronic state than the one whose values are given: by 0.07 eV in DD-r²SCAN (net spin 0 μB) and 0.03 eV in HISS (net spin 0 μB).", "At the other charge's structure C_N–Ca_Al(0) has a lower electronic state than the one whose values are given: by 0.10 eV in DD-r²SCAN (net spin 0 μB) and 0.06 eV in HISS (net spin 0 μB).", "When the lowest C_N–Ca_Al(0) was given an electron, it relaxed to a state 0.10 eV above the lowest C_N–Ca_Al(-1)."]}, "run_times": ["HSE06 relaxation and search for lower electronic states in our DFT code, 4 runs (160 atoms): 27 to 42 s each on one H100.", "HSE06 in our DFT code: both charges' relaxations, the points of both curves, and the searches for lower electronic states (160 atoms): 172 s on one H100.", "HSE06 relaxation of the perfect supercell, and band edges in the primitive cell, in our DFT code (160 atoms): 16 s on one H200.", "HSE06 electron–phonon couplings with the band edges in our DFT code (160 atoms): 83 s on one H100.", "DD-r²SCAN in our DFT code: both charges' relaxations, the points of both curves, and the searches for lower electronic states (160 atoms): 469 s on one H100.", "DD-r²SCAN relaxation of the perfect supercell, and band edges in the primitive cell, in our DFT code (160 atoms): 17 s on one H200.", "HISS in our DFT code: both charges' relaxations, the points of both curves, and the searches for lower electronic states (160 atoms): 528 s on one H100.", "HISS relaxation of the perfect supercell, and band edges in the primitive cell, in our DFT code (160 atoms): 34 s on one H200.", "r²SCAN in our DFT code: both charges' relaxations, the points of both curves, and the searches for lower electronic states (160 atoms): 1,184 s on 32 vCPUs (Intel Xeon 6975P-C).", "r²SCAN relaxation of the perfect supercell, and band edges in the primitive cell, in our DFT code (160 atoms): 12 s on one H200."]}